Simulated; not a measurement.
{"formula": "Hf3Pd4P3", "space_group": "Pnma", "property": "surface energy and work function", "of": {"face": "(1 0 1)", "terminations": ["Pd, with P at 0.90 Å, Pd at 1.09 Å, Hf at 1.63 Å, HfP at 2.06 Å, HfPd (out of HfPd2) at 2.42 Å and P at 2.59 Å beneath it as cut", "Pd (out of HfPd2), with P at 0.98 Å, Hf at 1.64 Å, Pd at 2.02 Å, Pd at 2.12 Å, Pd at 2.36 Å and Hf at 2.84 Å beneath it as cut"]}, "method": {"name": "r²SCAN on a slab", "program": "dft", "known_error": "In our r²SCAN tests, work functions were 0.2 eV too low on average and up to 0.7 (37 faces of 16 crystals), and five elements' mean surface energies within 21% of measurement; compounds' are untested."}, "notes": ["The surface stress is rough: in our test on one face of a metal, it went from 0.8 to 1.9 N/m with the mesh and the thickness.", "The cut isn't flat, but goes round some atoms.", "The cut breaks 20.6 Hf–Pd (2.95 to 3.20 Å), 17.9 Pd–P (2.46 to 2.62 Å), 13.8 Pd–Pd (2.81 to 2.84 Å), 8.3 Hf–P (2.77 to 2.80 Å) and 5.5 Hf–Hf (3.41 to 3.44 Å) bonds per nm², for the two new faces together.", "The slab's two sides differ, so its energy and stress are their means, and any pair of numbers is in the order of the terminations.", "The slab is bare and stoichiometric. A learned potential (PET-OMat) chose its cut and starting positions, from which r²SCAN relaxed it, with its middle held. A reconstruction may have been missed, and no other thickness was tried.", "The values leave out spin–orbit coupling."], "structure": {"cell": {"a": 16.397, "b": 3.785, "c": 10.002}, "sites": [["Hf", "4c", 0.0479, 0.25, 0.1179], ["Hf", "4c", 0.2395, 0.25, 0.9779], ["Hf", "4c", 0.4389, 0.25, 0.0878], ["Pd", "4c", 0.0805, 0.25, 0.8181], ["Pd", "4c", 0.1285, 0.25, 0.3821], ["Pd", "4c", 0.2939, 0.25, 0.2682], ["Pd", "4c", 0.3244, 0.25, 0.6896], ["P", "4c", 0.1769, 0.25, 0.6094], ["P", "4c", 0.3861, 0.25, 0.4663], ["P", "4c", 0.4567, 0.25, 0.8205]], "relaxed_in": "r²SCAN", "starting_structure": "a measured one from the Crystallography Open Database", "slab": {"atoms": 80, "thickness_A": 17.1, "surface_cell": {"a": 3.78, "b": 19.21, "gamma": 90.0}}}, "values": {"mean_surface_energy_J_per_m2": 1.72, "work_function_eV": [4.1, 4.4], "mean_tensile_surface_stress_averaged_over_directions_N_per_m": 1.6, "outer_atoms_move_out_from_slab_middle_A": [{"Pd": -0.3}, {"Pd": -0.14}]}, "ground_state": {"method": "r²SCAN", "program": "dft", "energy_above_hull_meV_per_atom": 26, "magnetic_order": "none"}, "notes_on_the_results": {"notes": ["Another cut of this face gives 1.59 J/m², as the mean of its two sides.", "Another cut of this face gives 1.73 J/m²."]}, "run_times": {"this_property": ["The learned potential PET-OMat, first guess at the structure, which DFT may not use (40 atoms): 9 s on 4 vCPUs (Intel Xeon).", "The learned potential PET-OMat, screening and relaxations of candidate slabs, 5 runs: from 57 s (at most 112 atoms, 1 face) to 3.3 min (at most 121 atoms, 9 faces) on 16 vCPUs (AMD EPYC), summing to 9.3 min.", "r²SCAN relaxation in a fixed cell, 5 runs (cell with vacuum, 6 steps): from 1.8 min (40 atoms, 40 k-points) to 10 min (80 atoms, 20 k-points) on 16 vCPUs (Intel Xeon), summing to 30 min.", "r²SCAN single point, 8 runs: from 93 s (40 atoms, 90 k-points, cell with vacuum) to 6.6 min (80 atoms, 45 k-points, cell with vacuum) on 16 vCPUs (Intel Xeon), summing to 28 min.", "Together these used 18 vCPU-hours.", "These runs were for 5 cuts of its faces together."]}}